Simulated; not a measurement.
{"formula": "Ca2MoF8", "space_group": "C2/m", "property": "refractive index and optical absorption", "method": {"name": "r²SCAN+U by independent particles, moved to HSE06's gap, without excitons, local fields, phonons or spin–orbit coupling", "program": "dft", "known_error": "We have no test on magnets, and in our tests on 54 other crystals with direct gaps over 1.2 eV, it missed the refractive index measured below the gap by 3% on average."}, "notes": ["In a magnet one shift for all transitions is crude, and those within an ion's own shell, which colour many such crystals, are missing.", "The onsets share the error of HSE06's gap. In our one test on a magnet of a 4d or 5d metal HSE06's gap was about 2 eV wider than the measured one, and in 44 magnetic insulators of 3d metals it missed by 0.7 eV on average.", "Coordinates of k are in the reciprocal axes of the conventional cell.", "The remaining notes are on the crystal's structure and ground state.", "The gap in r²SCAN+U may be too narrow, but a U on Mo or W can also open a gap in a crystal that is really a metal.", "r²SCAN+U can choose the wrong magnetic order, or give one to a crystal that really has none."], "caution": "The crystal's structure or ground state is in some doubt; see the notes after the results.", "values": {"refractive_index_at_long_wavelengths": 1.56, "electronic_permittivity": 2.42, "refractive_index_at_589_nm": 1.57, "refractive_index_at_589_nm_by_polarisation": {"at 44° from a": 1.55, "at 28° from c": 1.58, "along b": 1.59}, "birefringence_at_long_wavelengths": 0.031, "birefringence_at_589_nm": 0.037, "abbe_number": 43, "onset_of_direct_absorption_at_1_per_μm_eV": 4.6, "onset_above_band_gap_eV": 1.46, "onset_of_direct_absorption_at_10_per_μm_eV": 5.98, "direct_absorption_at_589_nm_per_μm": 0, "efficiency_of_an_ideal_solar_cell_0.5_μm_thick_by_direct_absorption_percent": 0.1}, "structure": {"cell": {"a": 11.343, "b": 3.664, "c": 8.031, "beta": 105.85}, "sites": [["Ca", "4i", 0.2368, 0, 0.6888], ["Mo", "2a", 0, 0, 0], ["F", "4i", 0.0812, 0, 0.8103], ["F", "4i", 0.184, 0, 0.1275], ["F", "4i", 0.329, 0, 0.4687], ["F", "4i", 0.4497, 0, 0.8579]], "relaxed_in": "r²SCAN+U (U = 2.7 eV on Mo)", "starting_structure": "a calculated one from the Alexandria database"}, "ground_state": {"method": "r²SCAN+U", "program": "dft", "energy_above_hull_meV_per_atom": 71, "magnetic_order": "ferromagnetic", "kind_of_order_is_decided_in_this_method": false}, "notes_on_the_results": {"notes": ["Every transition is moved up by 0.24 eV, which makes the least direct gap 3.21 eV, as in HSE06. The band gap in HSE06 is 3.14 eV, and without phonons nothing is absorbed between the two.", "The transition across r²SCAN+U's least direct gap, at the zone-boundary point k = (0.5, 0.5, 0), is forbidden or nearly so: its Kane energy 2|p|²/m is under 0.01 eV. No transition at that point up to 3.0 eV higher has a mean Kane energy of 1 eV.", "Direct absorption that is under 1 per μm, but can still matter in a thick piece, begins at the least direct gap of 3.21 eV.", "Some polarisation reaches 1 per μm at 4.51 eV, and at 6.03 eV all of them do, a spread of 1.52 eV. The first polarisation lies along b and the last at 49° from c, 90° apart. In between, the strongest absorption falls back to 1.8 per μm, at 5.11 eV.", "Up to 10 eV, the mean ε₂, smoothed by 0.1 eV, has 5 peaks, of which the lowest in energy and the most prominent are 1.5 at 7.4 eV, 2.4 at 8.4 eV, 2.5 at 8.9 eV and 2.4 at 9.7 eV.", "Sunlight (AM1.5G) offers 1.2 mA/cm² above the band gap of 3.14 eV, of which a film 500 nm thick on a mirror, with no reflection at its front, absorbs 0.1 by direct transitions. With only the radiative loss of a perfect absorber with that gap, a film's efficiency would be 0.1%.", "The remaining notes are on the crystal's structure and ground state.", "The magnetic order is undecided, since the lowest states are too close to rank with confidence.", "The gap depends on the order: in r²SCAN+U and on the same k-points, another state, with opposed spins and no net moment, has a gap that is 0.07 eV wider.", "A U works against bonds between atoms of Mo or W, and favours moments in their place. In this crystal, atoms of Mo or W have moments, and their polyhedra share edges or faces. Not all such neighbours really bond. But if these do, their moments, their couplings and the gap may be false, and a form with shorter bonds may be more stable."]}, "run_times": {"this_property": ["HSE06 single point with band energies, 2 runs (11 atoms, 48 k-points, bands at 3 k-points, spin-polarised): 22 to 35 s each on 16 vCPUs (AMD EPYC).", "PBEsol+U single point, 2 runs (11 atoms, 16 k-points, spin-polarised): 5 s each on 4 vCPUs (AMD EPYC).", "PBEsol+U search for the lowest filling of the orbitals (11 atoms, 16 k-points, spin-polarised, light settings): 9 s on 4 vCPUs (AMD EPYC).", "r²SCAN+U single point with independent-particle optics (11 atoms, 240 k-points, 120-point k-mesh for the optics, 96 bands, k·p interpolation between the k-points, spin-polarised): 2.4 min on 16 vCPUs (AMD EPYC).", "r²SCAN+U single point with independent-particle optics (11 atoms, 240 k-points, 1 k-point for the optics, 34 empty bands, spin-polarised): 25 s on 16 vCPUs (AMD EPYC).", "Together these used 61 vCPU-minutes."]}}